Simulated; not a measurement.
{"formula": "YBi5", "space_group": "Cmmm", "property": "optical response and colour of a metal", "method": {"name": "r²SCAN+rVV10", "program": "dft", "known_error": "In our tests on 21 metals, its reflectance near 633 nm missed the measured one by 4 percentage points in the median, but by 19 to 28 in copper, TiN and AuAl₂, and in an earlier test by 38 in VN."}, "notes": ["The spectrum is that of independent particles, without local fields or spin–orbit coupling. The free electrons' damping isn't calculated, but taken as 0.1 eV. The transitions between bands are smeared by 0.1 eV, and their lifetimes, which would smooth peaks and dips, are left out.", "A reflectance is a flat surface's at normal incidence, and the colour is that of its mirror reflection in daylight. They and ε are means over polarisations. The film is free-standing and has that mean ε, and the sunlight is AM1.5G. The sphere is far smaller than the wavelength, and a value for a range is a mean over photon energy.", "Local fields would change ε most for light polarised perpendicular to its layers.", "The lowest plasmon is taken as the first energy at which ε₁ rises through zero with an ε₂ under 2, or under 5 if that zero is sharp. The strongest peak of energy loss can lie far higher. Over 8 eV ε₁ often grazes zero, so the plasmon can be many eV wide, and another zero could have counted. Its energy hasn't been tested against measurement."], "values": {"unscreened_plasma_energy_of_free_electrons_eV": 6.09, "least_unscreened_plasma_energy_over_polarisations_eV": 4.22, "polarisation_of_plasmon_and_onset": "along c", "lowest_plasmon_eV": 14.09, "interband_onset_eV": null, "reflectance_percent": {"450 nm": 68, "550 nm": 72, "633 nm": 74, "650 nm": 73}, "permittivity_at_633_nm": {"ε1": -19, "ε2": 26}, "interband_ε2": {"0.5 eV": 92, "0.75 eV": 61, "1 eV": 52, "1.25 eV": 49, "1.5 eV": 37, "2 eV": 24, "3 eV": 13, "5 eV": 6.1}, "plasmonic_quality_−ε1/ε2_at_633_nm": 0.72, "colour_CIELAB": {"L*": 88, "a*": 0, "b*": 3, "C*": 3}, "sunlight_absorbed_by_an_opaque_piece_percent": 27, "daylight_through_a_10_nm_film_percent": 18, "width_of_hyperbolic_range_eV": 0.0, "absorption_of_a_small_sphere_in_water_um2_per_um3": {"400 to 700 nm": 11, "700 to 1350 nm": 2.8}, "mean_interband_ε2_from_800_to_2500_nm": 55}, "structure": {"cell": {"a": 4.517, "b": 16.802, "c": 4.815}, "sites": [["Y", "2a", 0, 0, 0], ["Bi", "2c", 0.5, 0, 0.5], ["Bi", "4i", 0, 0.3471, 0], ["Bi", "4j", 0, 0.1586, 0.5]], "relaxed_in": "r²SCAN+rVV10", "starting_structure": "a calculated one from the Alexandria database"}, "ground_state": {"method": "r²SCAN+rVV10", "program": "dft", "energy_above_hull_meV_per_atom": 146, "magnetic_order": "none"}, "notes_on_the_results": {"notes": ["The free electrons' plasma energy is 6.09 eV (6.5 along a, 4.2 along b and 7.1 along c). The plasmon is given for light polarised along c, where the crystal conducts best. With the transitions between bands, the lowest plasmon lies at 14.09 eV, where that polarisation's ε₁ rises through zero and ε₂, with the free electrons' part, is 0.48.", "For light polarised along c, the ε₂ of the transitions between bands is already over 1 at 0.3 eV, the lowest energy that is looked at, so no onset is given. A clear window, in which it stays under 1 just above the plasmon, is looked for only where the plasmon lies under 5 eV.", "At 633 nm, by axis, ε is −24 + 25i along a, −4.7 + 31i along b and −28 + 23i along c. Depending on the polarisation, it reflects 77% along a, 63% along b and 80% along c, a contrast of 17 points.", "The absorption of a small sphere of it in water has no strong, clear peak between 0.5 and 5 eV, but rises to 82 μm² per μm³ by 5 eV. The sphere's plasmon needs ε₁ near −3.5 and a small ε₂.", "From 0.99 eV to 1.77 eV, ε₁ is negative for one polarisation and positive for another. But to count as hyperbolic it has to be larger in size than ε₂ in both, and no such range is 0.05 eV wide. Within that stretch it comes nearest at 1.40 eV, where ε is −35 + 46i along a, 5.9 + 34i along b and −44 + 47i along c."]}, "run_times": {"this_property": ["r²SCAN+rVV10 single point with independent-particle optics (6 atoms, 336 k-points, 168-point k-mesh for the optics, 101 bands, k·p interpolation between the k-points): 73 s on 4 vCPUs (AMD EPYC)."]}}